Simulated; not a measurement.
{"formula": "AgInP2O7", "space_group": "P2_1/c", "property": "surface energy and band edges", "of": {"face": "(1 0 0)", "termination": "O, with O at 0.63 Å and P at 0.93 Å beneath it as cut"}, "method": {"name": "r²SCAN on a slab, with HSE06 for the band edges that are marked so", "program": "dft", "known_error": "In our tests on ten faces, ionisation energies were on average 0.4 eV off in HSE06 and 0.8 in r²SCAN, and up to 1.1 and 1.7 too low (MgO), and seven faces' affinities 0.3 and 0.4 eV off on average, and up to 0.9 and 1.2; the surface energy is untested."}, "notes": ["The band edges are the crystal's own, and leave out the face's states in the gap.", "The cut breaks 4.9 Ag–O (2.45 Å) and 4.9 In–O (2.13 Å) bonds per nm², for the two new faces together.", "The slab is bare and stoichiometric. A learned potential (PET-OMat) chose its cut and starting positions, from which r²SCAN relaxed it, with its middle held. A reconstruction may have been missed.", "The remaining notes are on the crystal's structure and ground state.", "r²SCAN puts Cu's and Ag's filled d levels too high, so such a compound's gap is typically 0.8 to 1.5 eV too narrow, and can close."], "caution": "Some of these results are doubtful; see the notes after them.", "values": {"surface_energy_J_per_m2": 0.54, "ionisation_energy_eV": 7.38, "electron_affinity_eV": 4.25, "ionisation_energy_hse06_eV": 8.35, "electron_affinity_hse06_eV": 3.86, "gap_at_face_eV": 2.67, "filled_surface_states_above_valence_top_eV": 0.46, "tensile_surface_stress_averaged_over_directions_N_per_m": 0.7, "outer_atoms_move_out_from_slab_middle_A": {"O": -0.04}}, "structure": {"cell": {"a": 7.504, "b": 8.302, "c": 9.859, "beta": 111.93}, "sites": [["Ag", "4e", 0.2021, 0.0293, 0.1895], ["In", "4e", 0.2453, 0.0041, 0.7461], ["P", "4e", 0.1769, 0.7114, 0.9484], ["P", "4e", 0.4216, 0.2476, 0.0376], ["O", "4e", 0.0439, 0.5889, 0.8465], ["O", "4e", 0.1347, 0.6145, 0.3939], ["O", "4e", 0.1941, 0.7032, 0.1065], ["O", "4e", 0.3251, 0.2156, 0.8751], ["O", "4e", 0.309, 0.1334, 0.5877], ["O", "4e", 0.3785, 0.6627, 0.9368], ["O", "4e", 0.471, 0.0936, 0.1305]], "relaxed_in": "r²SCAN", "starting_structure": "a measured one from the Crystallography Open Database", "slab": {"atoms": 132, "thickness_A": 20.9, "surface_cell": {"a": 8.3, "b": 9.86, "gamma": 90.0}}}, "ground_state": {"method": "r²SCAN", "program": "dft", "energy_above_hull_meV_per_atom": 0, "magnetic_order": "none"}, "notes_on_the_results": {"notes": ["The surface stress isn't converged with thickness: a thinner slab gives 0.4 N/m."]}, "run_times": {"this_property": ["The learned potential PET-OMat, first guess at the structure, which DFT may not use (44 atoms): 14 s on 4 vCPUs (AMD EPYC).", "The learned potential PET-OMat, screening and relaxations of candidate slabs, 4 runs: from 3.7 min (at most 128 atoms, 1 face) to 18 min (at most 200 atoms, 7 faces) on 16 vCPUs, summing to 35 min.", "r²SCAN relaxation in a fixed cell, 8 runs (cell with vacuum): from 43 s (88 atoms, 4 k-points, 8 steps) to 1.9 min (132 atoms, 6 k-points, 9 steps) on 16 vCPUs (AMD EPYC), summing to 10 min.", "r²SCAN single point, 15 runs: from 9 s (44 atoms, 3×3×3 k-mesh) to 64 s (88 atoms, 6 k-points, cell with vacuum) on 16 vCPUs (AMD EPYC), summing to 8.4 min.", "r²SCAN single point with band energies, 5 runs: from 10 s (44 atoms, 20 k-points, bands at 1 k-point) to 2.5 min (132 atoms, 9 k-points, bands at 20 k-points, cell with vacuum) on 16 vCPUs (AMD EPYC), summing to 8.9 min.", "r²SCAN single point with band energies (44 atoms, 12 k-points, bands at 1 k-point): 24 s on 4 vCPUs (AMD EPYC).", "HSE06 single point, 5 runs: from 23 s (44 atoms, 12 k-points) to 3.6 min (88 atoms, 4 k-points, cell with vacuum) on 16 vCPUs (AMD EPYC), summing to 11 min.", "Together these used 20 vCPU-hours.", "These runs were for 4 cuts of its faces together."]}}